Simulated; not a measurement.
{"formula": "Cd4TeSeS2", "space_group": "I-42m", "property": "point defect", "of": {"defect": "interstitial H"}, "method": {"name": "r²SCAN+rVV10 supercell at one k-point, searched from several starting structures in PBEsol, corrected for its size, and set against HSE06's band edges", "program": "VASP 6.6.1, with our DFT code for the band edges and the permittivity, and pydefect 0.10.1 for the correction", "known_error": "Hydrogen's levels were 0.07 eV from measured ones on average in eight semiconductors; formation energies were 0.5 eV off for Schottky and Frenkel pairs, nearly all in halides, and a like calculation of neutral oxygen vacancies was 0.8 eV off."}, "notes": ["Charges from +1 to −1 were calculated, in a supercell of 48 atoms whose images lie 11.4 Å apart. There, at one mean-value k-point, away from Γ, VASP relaxed twelve defect structures with PBEsol, and then, with r²SCAN+rVV10, the best at each charge that the defect held. A relaxation stops, often at its first step in the second functional, once it is predicted to gain under 4 meV more in the first or 8 meV in the second, and that gain is counted. One that runs out of steps may have up to 50 meV left. The size correction (after Kumagai and Oba) uses a static permittivity of 9.8.", "H₂ is taken as no richer than at 1000 K and 1 bar, and all else is at 0 K. Steam and hydrogen's other gaseous compounds are counted only as solids at 0 K, so in a crystal that hydrogen reduces easily the true formation energy is higher.", "Only its likeliest places were calculated, so a lower one may have been missed. Only the nearest neighbours are listed, so longer bonds may be left out.", "The remaining notes are on the crystal's structure and ground state.", "Without spin–orbit coupling, a narrow gap in r²SCAN+rVV10 of a compound of Sb, Te, Hg or Tl can be too wide as well as too narrow.", "With spin–orbit coupling a gap in r²SCAN+rVV10 is usually too narrow, so it needn't be nearer the real one than the gap without."], "values": {"host_band_gap_eV": 1.59, "stable_charges": [1, -1], "transition_levels": [{"charges": "+1/-1", "above_valence_band_eV": 1.45, "below_conduction_band_eV": 0.14}], "formation_energy_with_fermi_level_at_valence_band_top_eV": {"+1": 0.33, "-1": 3.23}, "formation_energy_with_fermi_level_in_mid_gap_eV": 1.12, "growth_for_these_energies": {"favours_the_defect": "most", "chemical_potentials_from_elements_at_0_K_eV": {"H": -0.71}, "in_equilibrium_with": ["H₂ gas at 1000 K and 1 bar"]}}, "structure": {"cell": {"a": 6.09, "c": 12.104}, "sites": [["Cd", "8i", 0.2392, 0.2392, 0.3644], ["Te", "2a", 0, 0, 0], ["Se", "2b", 0, 0, 0.5], ["S", "4d", 0, 0.5, 0.25]], "relaxed_in": "r²SCAN+rVV10", "starting_structure": "a calculated one from the Alexandria database"}, "ground_state": {"method": "r²SCAN+rVV10", "program": "our DFT code", "energy_above_hull_meV_per_atom": 24, "magnetic_order": "none"}, "notes_on_the_results": {"notes": ["Aligned by the mean electrostatic potential, HSE06's valence-band top lies 0.28 eV below r²SCAN+rVV10's, and its conduction-band bottom 0.24 eV above r²SCAN+rVV10's, whose gap is 1.07 eV with the supercell's settings. These values leave out spin–orbit coupling, which narrows the ground state's gap by 0.14 eV. Unless it is said below, a deep level stays put while those edges move, so its depth changes by that edge's shift.", "The level (+1/−1) takes more than one electron at once (negative U), and there the charge 0 lies 0.13 eV higher by a hydrogen-like estimate.", "At a charge of +1, it has 1 S at 1.35 Å, and one Cd atom has moved 0.9 Å away from it. At a charge of −1, it has 2 Cd at 1.96 Å."]}, "run_times": {"this_property": ["Our DFT code, r²SCAN single point, 2 runs (8 atoms): 6 s (75 k-points) and 24 s (200 k-points) on 4 vCPUs.", "Our DFT code, r²SCAN single point with band energies, 3 runs (8 atoms, 75 k-points): from 10 s (bands at 4 k-points) to 15 s (bands at 3 k-points) on 4 vCPUs (Intel Xeon), summing to 36 s.", "Our DFT code, HSE06 single point (8 atoms, 75 k-points): 44 s on 16 vCPUs (AMD EPYC).", "Our DFT code, r²SCAN DFPT Γ-point phonons, permittivity and Born charges with their ground state (8 atoms, 5×5×5 k-mesh, 8×8×8 k-mesh for the density and further k-points of its own for the field's response): 2.3 min on 16 vCPUs (AMD EPYC).", "pydefect, finite-size charge corrections, 12 runs: 2 to 4 s each on 4 vCPUs (AMD EPYC), summing to 35 s.", "Its runs, timed or not, include those on the perfect crystal, and any on an element, but not those behind its hull of competing phases."]}}